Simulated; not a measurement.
{"formula": "NdRh3B", "space_group": "Pm-3m", "property": "Bader charges", "method": {"name": "r²SCAN, with Bader's analysis of the density", "program": "our DFT code", "known_error": "In our tests on ten compounds of lanthanides with 4f in the core, our DFT code's charge on the lanthanide was 0.03 to 0.08 e higher than VASP's, and no other element's differed by more."}, "notes": ["A Bader charge is not an oxidation state: in a salt it's usually smaller, and in an alloy it also counts how the atoms share the space.", "Our own script averages the atoms' charges, and gives any maximum of the density on a bond between two like atoms of a non-metal or metalloid to those atoms.", "Electrons between the atoms, as in an electride, count as an atom's unless the density has a maximum there.", "The remaining notes are on the crystal's structure and ground state.", "Nd is calculated as trivalent, with its 4f electrons held in the core, so their moment and levels are left out. Its PAW file is pslibrary's, regenerated with an added f projector that was set by agreement with VASP."], "caution": "The crystal's structure or ground state is in some doubt; see the notes after the results.", "values": {"mean_charges_e": {"Nd": 1.58, "Rh": -0.49, "B": -0.11}, "mean_basin_volumes_Å3": {"Nd": 16.6, "Rh": 17.4, "B": 6.9}}, "structure": {"cell": {"a": 4.23}, "sites": [["Nd", "1a", 0, 0, 0], ["Rh", "3c", 0, 0.5, 0.5], ["B", "1b", 0.5, 0.5, 0.5]], "relaxed_in": "r²SCAN", "starting_structure": "a measured one from the Crystallography Open Database"}, "ground_state": {"method": "r²SCAN", "program": "our DFT code", "energy_above_hull_meV_per_atom": 0, "magnetic_order_without_4f_moments": "ferromagnetic", "kind_of_order_is_decided_in_this_method": false}, "notes_on_the_results": {"notes": ["The remaining notes are on the crystal's structure and ground state.", "The magnetic order is undecided, since the lowest states are too close to rank with confidence. DFT often gives a metal weak moments, outside its 4f shells, that the real one lacks, so this one's may not be real."]}, "run_times": {"this_property": ["Our DFT code, r²SCAN single point with Bader charges (5 atoms, 1,372 k-points, spin-polarised): 31 s on 4 vCPUs (AMD EPYC)."]}}